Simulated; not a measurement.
{"formula": "Rb2Mg5As4", "space_group": "Cmcm", "property": "point defect", "of": {"defect": "interstitial Rb"}, "method": {"name": "HSE06 supercell at one k-point, with the atoms held where r²SCAN+rVV10 left them after a search in PBEsol, and corrected for its size", "program": "VASP 6.6.1, with our DFT code for the band gap and the permittivities, and pydefect 0.10.1 for the correction"}, "notes": ["Charges from +1 to −1 were calculated, in a supercell of 66 atoms whose images lie 12.2 Å apart. There, at one mean-value k-point, away from Γ, VASP relaxed seven defect structures with PBEsol, and then, with r²SCAN+rVV10, the best at each charge that the defect held. A relaxation stops, often at its first step in the second functional, once it is predicted to gain under 4 meV more in the first or 8 meV in the second, and that gain is counted. One that runs out of steps may have up to 50 meV left. The size correction (after Kumagai and Oba) uses a static permittivity of 11.1 to 12.8 by axis.", "Only its likeliest places were calculated, so a lower one may have been missed. Only the nearest neighbours are listed, so longer bonds may be left out.", "A shallow level's depth isn't the hybrid's own, since the model takes its mass and permittivity from the study in r²SCAN.", "The remaining notes are on the crystal's structure and ground state.", "The gap in r²SCAN+rVV10 is typically 20 to 30% too narrow, by our tests."], "structure": {"cell": {"a": 12.218, "b": 7.332, "c": 12.309}, "sites": [["Rb", "8e", 0.2123, 0, 0], ["Mg", "4c", 0, 0.0061, 0.25], ["Mg", "8f", 0, 0.3588, 0.6093], ["Mg", "8g", 0.1441, 0.3741, 0.25], ["As", "8f", 0, 0.2726, 0.0964], ["As", "8g", 0.1567, 0.7452, 0.25]], "relaxed_in": "r²SCAN+rVV10", "starting_structure": "a guess, made by putting other elements into another crystal's structure, and relaxing or resizing it with learned potentials"}, "values": {"host_band_gap_eV": 2.1, "stable_charges": [1, 0], "transition_levels": [{"charges": "+1/0", "above_valence_band_eV": 2.09, "below_conduction_band_eV": 0.02, "kind": "shallow donor"}]}, "ground_state": {"method": "r²SCAN+rVV10", "program": "our DFT code", "energy_above_hull_meV_per_atom": 0, "magnetic_order": "none"}, "notes_on_the_results": {"notes": ["VASP then ran HSE06 on two of the defect's structures and on the perfect cell, with the atoms held. Those are the states that were stable in r²SCAN or might become so, and the hybrid hasn't tested any other charge. The valence-band top is the perfect cell's highest level, moved by r²SCAN's step from its k-point to the true top, and the gap of 2.1 eV is HSE06's by our DFT code.", "As the Fermi level rises through the gap, the defect's charge goes from +1 to 0. (+1/0) is shallow: no deeper state of its electron was found, and a hydrogen-like model with a calculated band mass of 0.16 free-electron masses binds it by roughly 0.016 eV. No negative state was found to be stable in the gap.", "Counting from the valence-band top, the study from r²SCAN+rVV10's energies, in the same gap, has (+1/0) shallow, about 0.016 eV from the conduction-band bottom by a hydrogen-like model.", "At a charge of +1, it has 2 Rb at 2.95 to 3.01 Å, 4 As at 3.21 to 3.40 Å and 4 Mg at 3.43 to 3.57 Å, and one Rb atom has moved 1.4 Å away from it."], "on_the_method": {"known_error": "This sort of defect wasn't checked systematically, but donors' levels deeper than 0.1 eV were 0.3 eV from measured ones on average, and anion vacancies' 0.5 eV."}}, "run_times": {"this_property": ["Our DFT code, r²SCAN single point (22 atoms, 16 k-points): 16 s on 4 vCPUs (Intel Xeon).", "Our DFT code, r²SCAN single point (22 atoms, 81 k-points): 9 s on 16 vCPUs (AMD EPYC).", "Our DFT code, r²SCAN single point with band energies, 2 runs (22 atoms, 16 k-points): 6 s (bands at 17 k-points) and 18 s (bands at 43 k-points) on 16 vCPUs.", "Our DFT code, r²SCAN single point with band energies, 2 runs (22 atoms): 28 s (16 k-points, bands at 8 k-points) and 37 s (32 k-points, bands at 4 k-points) on 4 vCPUs (Intel Xeon).", "Our DFT code, HSE06 single point with band energies (22 atoms, 24 k-points, bands at 1 k-point): 1.9 min on 32 vCPUs (Intel Xeon).", "Our DFT code, r²SCAN DFPT Γ-point phonons, permittivity and Born charges with their ground state (22 atoms, 32 k-points, further k-points of its own for the field's response): 2.5 min on 16 vCPUs (AMD EPYC).", "pydefect, finite-size charge corrections, 8 runs: 2 to 3 s each on 4 vCPUs, summing to 19 s.", "Its runs, timed or not, include those on the perfect crystal, and the semilocal search for the defect's structures."]}}